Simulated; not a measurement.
{"formula": "Ga2O3", "space_group": "R-3c", "property": "lattice thermal conductivity", "of": {"temperature_K": 600}, "method": {"name": "the phonons' Boltzmann equation with three-phonon, four-phonon and isotope scattering, and wave-like tunnelling between branches, on forces from r²SCAN", "program": "The DFT code, phono3py 4.13 and FourPhonon 1.3, with our own scripts for the force constants", "known_error": "In our test of r²SCAN near 300 K on 7 crystals with such strongly damped phonons, it was typically a factor of 1.4 from the measured value, and mostly too low."}, "notes": ["The conductivity is a mean over directions, for the perfect lattice as it is at 0 K, whether or not that survives to this temperature.", "The force constants were fitted to the forces in 96 randomly displaced supercells, with Born charges found by perturbation theory with r²SCAN.", "The strongest bonds set the cubic forces' share, which says little of a loosely held atom.", "The carriers' medians are weighted by the heat that each mode carries, and that of the free path needn't be the product of the other two. These medians follow whichever modes still carry the heat, so more scattering can raise them.", "Branches are counted from the lowest at each wavevector.", "The phonons' mesh has 1,089 wavevectors, and a listed mode's share of the heat is that of all its equivalent wavevectors together. The modes nearest Γ also stand for the longer waves that the mesh misses, so their shares, and those of the lowest frequencies, depend on the mesh.", "Tunnelling between branches is in the conductivity, and is left out of the shares of the heat and of the medians. Tunnelling isn't calculated again for any figure in grains, with one isotope or without four-phonon scattering.", "The grains' walls are taken to scatter every phonon.", "Wavevectors q are in the reciprocal axes of the conventional cell.", "The remaining notes are on the crystal's structure and ground state.", "The measured crystal that matches it was made under high pressure, and may be only metastable at normal pressure.", "A real form can lie above another if it is made at high pressure or temperature. DFT can also misrank two forms, as r²SCAN puts rutile above anatase, and hcp Co above bcc.", "The gap in r²SCAN is typically 20 to 30% too narrow, by our tests."], "caution": "Some of these results are doubtful; see the notes after them.", "values": {"conductivity_W_per_m_K": 7.1, "conductivity_by_axis_W_per_m_K": {"a": 6.7, "b": 6.7, "c": 7.8}, "isotopically_pure_conductivity_W_per_m_K": 7.1, "conductivity_in_100_nm_grains_W_per_m_K": 5.3, "lattice_thermal_diffusivity_mm2_per_s": 1.8, "isochoric_heat_capacity_MJ_per_m3_K": 3.95, "heat_carriers": {"median_free_path_nm": 22, "median_speed_km_per_s": 3.9, "median_lifetime_ps": 4.4, "percent_of_heat_capacity_that_carries_half_the_heat": 0.66}, "frequency_below_which_heat_is_carried_cm-1": {"50%": 95, "90%": 265}, "percent_of_heat_by_frequency_cm-1": {"0 to 50": 15, "50 to 100": 38, "100 to 150": 18, "150 to 200": 9, "200 to 250": 8, "250 to 300": 4, "300 to 350": 2, "350 to 400": 2, "over 400": 4}, "percent_of_heat_by_branch": {"1": 14, "2": 29, "3": 30, "4": 3, "5": 2, "6": 4, "7 to 30": 19}, "modes_that_carry_the_most_heat": [{"branch": 3, "at": "q = (1/11, 0, 0)", "equivalent_wavevectors": 6, "frequency_cm-1": 56, "speed_km_per_s": 7.9, "lifetime_ps": 19, "percent_of_heat": 7.2}, {"branch": 3, "at": "q = (0, 0, 1/3)", "equivalent_wavevectors": 2, "frequency_cm-1": 62, "speed_km_per_s": 7.4, "lifetime_ps": 44, "percent_of_heat": 6.6}, {"branch": 2, "at": "q = (1/11, 0, 1/3)", "equivalent_wavevectors": 6, "frequency_cm-1": 48, "speed_km_per_s": 4.3, "lifetime_ps": 33, "percent_of_heat": 3.8}, {"branch": 2, "at": "q = (1/11, 0, 0)", "equivalent_wavevectors": 6, "frequency_cm-1": 29, "speed_km_per_s": 4.2, "lifetime_ps": 31, "percent_of_heat": 3.3}, {"branch": 2, "at": "q = (0, 1/11, 1/3)", "equivalent_wavevectors": 6, "frequency_cm-1": 46, "speed_km_per_s": 4.2, "lifetime_ps": 26, "percent_of_heat": 2.8}, {"branch": 3, "at": "q = (1/11, 0, 1/3)", "equivalent_wavevectors": 6, "frequency_cm-1": 81, "speed_km_per_s": 7.3, "lifetime_ps": 7.3, "percent_of_heat": 2.4}, {"branch": 3, "at": "q = (1/11, 1/11, 0)", "equivalent_wavevectors": 6, "frequency_cm-1": 96, "speed_km_per_s": 7.6, "lifetime_ps": 7.4, "percent_of_heat": 2.1}, {"branch": 3, "at": "q = (0, 1/11, 1/3)", "equivalent_wavevectors": 6, "frequency_cm-1": 77, "speed_km_per_s": 6.9, "lifetime_ps": 7.0, "percent_of_heat": 2.0}], "heat_capacity_weighted_anharmonic_linewidth_percent_of_frequency": 4.4, "cubic_forces_at_classical_thermal_displacements_percent_of_harmonic": 18, "four_phonon_percent_of_heat_carrying_phonons_scattering": 9, "tunnelling_percent_of_conductivity": 11}, "structure": {"cell": {"a": 4.984, "c": 13.443}, "sites": [["Ga", "12c", 0, 0, 0.1446], ["O", "18e", 0.3036, 0, 0.25]], "relaxed_in": "r²SCAN", "starting_structure": "a measured one from the Crystallography Open Database"}, "ground_state": {"method": "r²SCAN", "program": "dft", "energy_above_hull_meV_per_atom": 18, "magnetic_order": "none"}, "notes_on_the_results": {"notes": ["The conductivity would be 9% higher without four-phonon scattering, and 1% higher in the relaxation-time approximation.", "Our own correction for the longest sound waves, which phono3py's mesh samples poorly, gives 13% of the conductivity.", "At 600 K its phonons are strongly damped. Heat then also shifts their frequencies, which is left out, and can change the value by a third or more.", "A separate calculation of its harmonic spectrum, by frozen waves, found no imaginary mode at its own wavevectors.", "The remaining notes are on the crystal's structure and ground state.", "The crystal lies 18 meV per atom above another structure of this formula, a measured one (COD 2004987) in space group C2/m."]}, "run_times": {"this_property": ["Drawing of randomly displaced supercells: 2 s on 4 vCPUs (AMD EPYC).", "r²SCAN single point, 84 runs: from 8 s (30 atoms, 12 k-points) to 62 s (50 atoms, 9 k-points) on 4 vCPUs (AMD EPYC), summing to 39 min.", "r²SCAN single point, 16 runs (50 atoms, 12 k-points): 8 to 17 s each on 16 vCPUs, summing to 2.7 min.", "r²SCAN DFPT permittivity and Born charges with their ground state (10 atoms, 98 k-points, 128-point k-mesh for the field's response in a reduced basis): 2.6 min on 4 vCPUs (AMD EPYC).", "phono3py and FourPhonon, phonon Boltzmann transport with three-phonon scattering and randomly sampled four-phonon processes, after a fit of force constants to given forces (10 atoms, 1,089 three-phonon q-points): 3.7 min on 16 vCPUs (AMD EPYC).", "Together these used 4.5 vCPU-hours."]}}